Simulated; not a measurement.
{"subject": "a clean grain boundary", "material": "Ir (fcc)", "boundary": "Σ55 (756)[11-2] symmetric tilt boundary", "method": "Plane-wave PAW DFT in our DFT code, at 0 K, without vibrations or spin–orbit coupling. The cell is a periodic bicrystal of 148 atoms, with two equivalent boundaries about 14 Å apart. r²SCAN relaxed its atoms (to 0.01 eV/Å, from a shaken start in place of the program's test for saddles) and its third vector, with the other two held at r²SCAN's bulk lattice. The boundary's energy is the bicrystal's excess over the perfect crystal, on the same k-points in the plane. The work of separation is the energy to part one boundary into two faces in the same repeat, so it has no plastic work and no larger reconstruction. The faces are as the cut leaves them, and may keep part of the boundary. r²SCAN relaxed the faces on a coarser mesh, and their energy is on the bicrystal's. The values in PBEsol and RPBE are single points on r²SCAN's structures, scaled evenly to each method's own bulk volume. The bicrystal's mesh has 46 k-points, a Gaussian smearing of 0.15 eV is extrapolated to none, and the smooth cutoff's middle is 570 eV in r²SCAN, 450 eV in PBEsol and 450 eV in RPBE. The search for lower electronic states was on for these energies.", "search": "Potentials only proposed the structures. 1,100 trials, many with annealing, varied the grains' slide and the boundary's number of atoms, in one coincidence cell alone. Most ran on the learned potential NEP89, and the learned potential PET-MAD ranked the best. The first two searches, which were independent, ended on the same energy. r²SCAN relaxed 3 candidates, and this is the lowest that ended soundly, or the simplest within 0.003 J/m² plus 0.7% of it. The cut is the weakest that the potential found among 128 flat and wavy ones.", "lab_check": "This sort missed its lab check, of clean boundaries in metals. The median of three of our higher-energy boundaries stood for a polycrystal. The energies were measured hot, and ours are at 0 K. Works of separation are unchecked.", "our_tests": "These are of samples from all our crystals. Of 62 boundaries searched again, about three times as long and from other seeds, 4 fell by 3 to 5% in energy and no other by over 1%. In 30, grains 1.7 times as thick changed the energy by 1.3% on average (at most 6.5%), and the excess volume by 0.03 Å (10% of its mean). Relaxing 13 again, with no symmetry and the program's own tolerances and test for saddles, left 12 within 0.5%, while one grain of the other transformed. On six, VASP's r²SCAN was within 3% of our DFT code's in the work of separation, and in the energy within 4%, or 0.003 J/m² for a twin of 0.02.", "geometry": {"relation": "The upper grain is the lower one turned by 180° about the boundary's normal.", "disorientation_deg": 57.6, "lower_grain's_directions": {"x": "[11-2]", "y": "[-8 10 1]"}, "r²SCAN_lattice_constants_A": [3.845, 3.845, 3.845], "in_series": ["symmetric tilt about [11-2], at 164.5° (the tilt angle, which is 0° on (1-10))"]}, "boundary_energy_J_m2": {"r²SCAN": 1.562, "PBEsol": 1.658, "RPBE": 1.41}, "work_of_separation_J_m2": {"r²SCAN": 4.01, "PBEsol": 4.27, "RPBE": 3.22}, "agreement": "The methods agree on the sign of the boundary's energy, and span 16% of r²SCAN's value. The methods agree on the sign of the work of separation, and span 26% of r²SCAN's value.", "r²SCAN_plain_faces": {"about": "r²SCAN relaxed the perfect crystal's slab, 14 Å thick or more and in its smallest repeat, at the flat cut on this plane that the potential found weakest. Where the grains' planes differ, it's the mean of their two slabs. The work to those faces is the work of that cleaving less the boundary's energy.", "work_of_cleaving_the_perfect_crystal_J_m2": 5.57, "work_of_separation_to_those_faces_J_m2": 4.01}, "r²SCAN_form": {"about": "A bond joins atoms within 3.28 Å. An atom is disturbed if its nearest shells, of twelve or more atoms, lie, as a root mean square, over a tenth of the shortest bond from their places in either grain. A hole's radius is the distance from its middle to the nearest nucleus. Counts are for one boundary.", "excess_volume_A3_per_A2": 0.26, "repeat_in_coincidence_cells": 1, "repeat's_area_A2": 77.5, "the_boundary's_plane_is": "a glide plane", "disturbed_atoms_per_nm2": 33.5, "net_bonds_missing_per_nm2": 12.9, "bonds_cut_in_separation_per_nm2": 38.7, "shortest_distances_A": {"bicrystal": {"Ir–Ir": 2.52}, "bulk": {"Ir–Ir": 2.72}}, "roomiest_hole's_radius_A": {"bicrystal": 2.22, "bulk": 1.92}}, "r²SCAN_sites": {"about": "The 12 most disturbed of the boundary's unlike sites, and then the bulk's.", "columns": ["element", "height_over_the_boundary_A", "in_each_repeat", "bonds", "shortest_bond_A", "mean_bond_A", "voronoi_volume_A3", "bader_charge_e"], "rows": [["Ir", 0.49, 2, 9, 2.52, 2.59, 14.2, 0.02], ["Ir", 1.45, 2, 11, 2.55, 2.7, 14.6, -0.04], ["Ir", 1.95, 2, 11, 2.64, 2.75, 15.7, 0.01], ["Ir", 1.72, 2, 12, 2.64, 2.75, 14.6, -0.02], ["Ir", 1.17, 2, 10, 2.52, 2.71, 15.5, -0.01], ["Ir", 1.63, 2, 12, 2.56, 2.71, 14.0, -0.04], ["Ir", 1.67, 2, 12, 2.67, 2.74, 14.5, -0.03], ["Ir", 2.18, 2, 11, 2.57, 2.73, 15.1, -0.01], ["Ir", 0.37, 2, 12, 2.67, 2.87, 16.7, 0.01], ["Ir", 0.53, 2, 11, 2.62, 2.68, 14.4, 0.02], ["Ir", 2.5, 2, 11, 2.57, 2.7, 14.8, -0.01], ["Ir", 0.63, 2, 12, 2.61, 2.78, 15.2, 0.02], ["Ir", "bulk", null, 12, 2.72, 2.72, 14.2, 0.0]]}, "r²SCAN_other_forms": [{"repeat_in_coincidence_cells": 1, "boundary_energy_J_m2": 1.612, "excess_volume_A3_per_A2": 0.27}, {"repeat_in_coincidence_cells": 1, "boundary_energy_J_m2": 1.745, "excess_volume_A3_per_A2": 0.27}], "r²SCAN_structure": {"about": "The relaxed bicrystal, in Cartesian Å. One boundary lies at z = 13.83, and the other at about 0.", "cell": [[4.709, 0.0, 0.0], [1.57, 16.463, 0.0], [0.0, 0.0, 27.659]], "atoms": ["Ir 4.32 14.85 0.37", "Ir 2.76 3.82 0.49", "Ir 0.40 2.58 0.53", "Ir 2.76 1.17 0.57", "Ir 1.97 16.30 0.63", "Ir 2.03 13.75 1.17", "Ir 4.28 12.35 1.45", "Ir 2.01 10.87 1.63", "Ir 4.35 9.54 1.67", "Ir 1.99 8.16 1.72", "Ir 4.36 6.85 1.95", "Ir 1.94 5.57 2.18", "Ir 4.33 4.20 2.50", "Ir 1.94 2.82 2.70", "Ir 4.30 1.46 2.80", "Ir 1.97 0.12 2.92", "Ir 5.88 15.27 3.14", "Ir 3.53 13.95 3.37", "Ir 5.89 12.60 3.55", "Ir 3.54 11.23 3.75", "Ir 1.17 9.86 3.91", "Ir 3.53 8.51 4.02", "Ir 1.18 7.19 4.23", "Ir 3.53 5.85 4.41", "Ir 1.19 4.50 4.64", "Ir 3.53 3.13 4.83", "Ir 1.17 1.76 5.01", "Ir 3.53 0.44 5.18", "Ir 2.74 15.58 5.36", "Ir 5.10 14.23 5.55", "Ir 2.74 12.88 5.73", "Ir 5.10 11.52 5.91", "Ir 2.74 10.16 6.08", "Ir 5.10 8.82 6.28", "Ir 2.75 7.49 6.42", "Ir 5.09 6.14 6.62", "Ir 2.75 4.80 6.83", "Ir 0.39 3.43 7.00", "Ir 2.75 2.10 7.21", "Ir 0.39 0.74 7.41", "Ir 4.32 15.87 7.55", "Ir 1.97 14.54 7.75", "Ir 4.32 13.17 7.92", "Ir 1.97 11.82 8.10", "Ir 4.32 10.46 8.28", "Ir 1.97 9.12 8.47", "Ir 4.32 7.79 8.65", "Ir 1.97 6.47 8.82", "Ir 4.32 5.10 9.00", "Ir 1.95 3.73 9.19", "Ir 4.32 2.38 9.42", "Ir 1.96 1.04 9.60", "Ir 5.89 16.18 9.81", "Ir 3.54 14.83 9.92", "Ir 5.88 13.47 10.08", "Ir 3.53 12.10 10.28", "Ir 1.18 10.74 10.46", "Ir 3.54 9.42 10.69", "Ir 1.17 8.11 10.91", "Ir 3.55 6.77 11.03", "Ir 1.20 5.41 11.13", "Ir 3.52 4.03 11.33", "Ir 1.20 2.66 11.65", "Ir 3.49 1.38 11.88", "Ir 1.15 0.07 12.11", "Ir 5.07 15.15 12.16", "Ir 2.70 13.82 12.20", "Ir 5.14 12.34 12.38", "Ir 2.68 10.95 12.66", "Ir 2.74 8.40 13.20", "Ir 5.09 7.06 13.26", "Ir 2.74 5.65 13.30", "Ir 5.08 4.41 13.34", "Ir 5.10 9.84 13.46", "Ir 1.96 1.61 14.20", "Ir 3.51 12.65 14.32", "Ir 5.88 13.88 14.36", "Ir 3.52 15.29 14.40", "Ir 4.31 0.16 14.46", "Ir 4.25 2.72 15.00", "Ir 2.00 4.11 15.28", "Ir 4.27 5.59 15.46", "Ir 1.93 6.92 15.50", "Ir 4.29 8.30 15.55", "Ir 1.92 9.61 15.78", "Ir 4.33 10.90 16.01", "Ir 1.95 12.27 16.33", "Ir 4.34 13.64 16.52", "Ir 1.98 15.00 16.63", "Ir 4.31 16.34 16.75", "Ir 0.40 1.19 16.97", "Ir 2.75 2.51 17.20", "Ir 0.39 3.87 17.38", "Ir 2.74 5.24 17.58", "Ir 5.11 6.60 17.74", "Ir 2.75 7.95 17.85", "Ir 5.10 9.27 18.06", "Ir 2.75 10.61 18.24", "Ir 5.09 11.97 18.47", "Ir 2.75 13.33 18.66", "Ir 5.11 14.70 18.84", "Ir 2.75 16.03 19.01", "Ir 3.54 0.88 19.19", "Ir 1.18 2.23 19.38", "Ir 3.54 3.59 19.56", "Ir 1.18 4.94 19.74", "Ir 3.53 6.31 19.90", "Ir 1.18 7.64 20.11", "Ir 3.53 8.97 20.25", "Ir 1.18 10.33 20.45", "Ir 3.53 11.66 20.66", "Ir 5.88 13.03 20.83", "Ir 3.53 14.37 21.04", "Ir 5.88 15.72 21.24", "Ir 1.96 0.59 21.38", "Ir 4.31 1.93 21.58", "Ir 1.96 3.29 21.75", "Ir 4.31 4.64 21.93", "Ir 1.96 6.00 22.11", "Ir 4.31 7.35 22.30", "Ir 1.96 8.67 22.48", "Ir 4.31 10.00 22.64", "Ir 1.96 11.36 22.83", "Ir 4.33 12.73 23.02", "Ir 1.96 14.08 23.25", "Ir 4.32 15.43 23.43", "Ir 0.39 0.28 23.64", "Ir 2.74 1.63 23.75", "Ir 0.40 2.99 23.90", "Ir 2.75 4.36 24.11", "Ir 5.10 5.72 24.29", "Ir 2.74 7.04 24.52", "Ir 5.11 8.35 24.74", "Ir 2.73 9.69 24.86", "Ir 5.08 11.05 24.96", "Ir 2.76 12.43 25.16", "Ir 5.08 13.80 25.48", "Ir 2.79 15.08 25.71", "Ir 5.13 16.39 25.94", "Ir 1.21 1.31 25.99", "Ir 3.58 2.64 26.03", "Ir 1.14 4.12 26.21", "Ir 3.60 5.51 26.49", "Ir 3.54 8.07 27.03", "Ir 1.19 9.40 27.09", "Ir 3.54 10.81 27.13", "Ir 1.20 12.05 27.17", "Ir 1.18 6.62 27.29"]}, "run_times": ["search for the boundary's low forms, on the learned potential NEP89 (in LAMMPS) and the learned potential PET-MAD, 2 runs: 566 to 629 s each on 16 vCPUs (AMD EPYC).", "r²SCAN relaxation of the bulk, in our DFT code (1 atoms): 14 s on 16 vCPUs (AMD EPYC).", "r²SCAN relaxation of one form of the boundary, with single points of it and of the perfect crystal, in our DFT code, 3 runs (146 to 148 atoms): 399 to 869 s each on 32 vCPUs (AMD EPYC, Intel Xeon).", "r²SCAN single points of the bicrystal and the perfect crystal, in our DFT code (148 atoms): 3,562 s on 32 vCPUs (AMD EPYC).", "search for the weakest cut, on the learned potential PET-MAD (148 atoms): 135 s on 16 vCPUs (Intel Xeon).", "r²SCAN relaxation and single point of the cleaved cell, in our DFT code (148 atoms): 7,053 s on 32 vCPUs (Intel Xeon).", "PBEsol relaxation of the bulk, in our DFT code (1 atoms): 16 s on 16 vCPUs (AMD EPYC).", "PBEsol single points of the bicrystal and the perfect crystal, in our DFT code (148 atoms): 786 s on 32 vCPUs (AMD EPYC).", "PBEsol single point of the cleaved cell, in our DFT code (148 atoms): 3,839 s on 32 vCPUs (AMD EPYC 9755).", "RPBE relaxation of the bulk, in our DFT code (1 atoms): 12 s on 16 vCPUs (AMD EPYC).", "RPBE single points of the bicrystal and the perfect crystal, in our DFT code (148 atoms): 2,386 s on 32 vCPUs (AMD EPYC 9755).", "RPBE single point of the cleaved cell, in our DFT code (148 atoms): 4,029 s on 32 vCPUs (AMD EPYC 9755).", "r²SCAN single points of the bicrystal and the perfect crystal, in our DFT code, in which at least one calculation stopped for want of memory, 2 runs: 3,239 to 3,596 s each on 32 vCPUs (AMD EPYC 9755).", "r²SCAN single points of the bicrystal and the perfect crystal, in our DFT code, 2 runs (146 to 148 atoms): 122 to 134 s each on one H100.", "search for the perfect crystal's weakest flat cut, on the learned potential PET-MAD (77 atoms): 36 s on 8 vCPUs (AMD EPYC).", "r²SCAN relaxation and single point of the cleaved cell, in our DFT code (77 atoms): 2,456 s on 16 vCPUs (Intel Xeon)."]}